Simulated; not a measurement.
{"formula": "SrCaCu4Ge2", "space_group": "P-6m2", "property": "optical response and colour of a metal", "method": {"name": "r²SCAN", "program": "dft", "known_error": "In our tests on 21 metals, its reflectance near 633 nm missed the measured one by 4 percentage points in the median, but by 19 to 28 in copper, TiN and AuAl₂, and in an earlier test by 38 in VN."}, "notes": ["The spectrum is that of independent particles, without local fields or spin–orbit coupling. The free electrons' damping isn't calculated, but taken as 0.1 eV. The transitions between bands are smeared by 0.1 eV, and their lifetimes, which would smooth peaks and dips, are left out.", "A reflectance is a flat surface's at normal incidence, and the colour is that of its mirror reflection in daylight. They and ε are means over polarisations. The film is free-standing and has that mean ε, and the sunlight is AM1.5G. The sphere is far smaller than the wavelength, and a value for a range is a mean over photon energy.", "r²SCAN puts the filled d bands of Cu too high, so any transitions from them begin too low, in a true metal by some tenths of an eV.", "The lowest plasmon is taken as the first energy at which ε₁ rises through zero with an ε₂ under 2, or under 5 if that zero is sharp. The strongest peak of energy loss can lie far higher. Over 8 eV ε₁ often grazes zero, so the plasmon can be many eV wide, and another zero could have counted. Its energy hasn't been tested against measurement."], "values": {"unscreened_plasma_energy_of_free_electrons_eV": 4.88, "least_unscreened_plasma_energy_over_polarisations_eV": 2.73, "polarisation_of_plasmon_and_onset": "across c", "lowest_plasmon_eV": 12.52, "interband_onset_eV": null, "reflectance_percent": {"450 nm": 42, "550 nm": 48, "633 nm": 57, "650 nm": 59}, "permittivity_at_633_nm": {"ε1": -5.0, "ε2": 13}, "interband_ε2": {"0.5 eV": 30, "0.75 eV": 19, "1 eV": 13, "1.25 eV": 14, "1.5 eV": 13, "2 eV": 12, "3 eV": 8.8, "5 eV": 5.6}, "plasmonic_quality_−ε1/ε2_at_633_nm": 0.38, "colour_CIELAB": {"L*": 75, "a*": 6, "b*": 8, "C*": 10}, "sunlight_absorbed_by_an_opaque_piece_percent": 44, "daylight_through_a_10_nm_film_percent": 40, "width_of_hyperbolic_range_eV": 0.09, "absorption_of_a_small_sphere_in_water_um2_per_um3": {"400 to 700 nm": 24, "700 to 1350 nm": 5.5}, "mean_interband_ε2_from_800_to_2500_nm": 16}, "structure": {"cell": {"a": 4.182, "c": 10.226}, "sites": [["Sr", "1a", 0, 0, 0], ["Ca", "1d", "1/3", "2/3", 0.5], ["Cu", "2g", 0, 0, 0.3045], ["Cu", "2h", "1/3", "2/3", 0.2191], ["Ge", "2i", "2/3", "1/3", 0.2537]], "relaxed_in": "r²SCAN", "starting_structure": "a calculated one from the Open Quantum Materials Database"}, "ground_state": {"method": "r²SCAN", "program": "dft", "energy_above_hull_meV_per_atom": 76, "magnetic_order": "none"}, "notes_on_the_results": {"notes": ["The free electrons' plasma energy is 4.88 eV (5.7 across c and 2.7 along c). The plasmon is given for light polarised across c, where the crystal conducts best. With the transitions between bands, the lowest plasmon lies at 12.52 eV, where that polarisation's ε₁ rises through zero and ε₂, with the free electrons' part, is 0.58.", "For light polarised across c, the ε₂ of the transitions between bands is already over 1 at 0.3 eV, the lowest energy that is looked at, so no onset is given. A clear window, in which it stays under 1 just above the plasmon, is looked for only where the plasmon lies under 5 eV.", "At 633 nm, depending on the polarisation, it reflects 59% across c and 54% along c, a contrast of 6 points by the unrounded values.", "The absorption of a small sphere of it in water has no strong, clear peak between 0.5 and 5 eV, but rises to 76 μm² per μm³ by 5 eV. The sphere's plasmon needs ε₁ near −3.5 and a small ε₂.", "From 0.97 eV to 1.06 eV the crystal is hyperbolic: ε₁ is negative for one polarisation and positive for another, and in both larger in size than ε₂. The loss matters least at 1.01 eV, where ε is −25 + 20i across c and 5.3 + 4.3i along c. Its lower end is set by the positive ε₁, and just beyond it ε is 4.0 + 4.2i along c. Its upper end is set by the negative ε₁, and just beyond it ε is −20 + 20i across c."]}, "run_times": {"this_property": ["r²SCAN single point with independent-particle optics (8 atoms, 605 k-points, 120 bands, k·p interpolation between the k-points): 1.7 min on 4 vCPUs (AMD EPYC)."]}}